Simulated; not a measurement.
{"material": "amorphous SiO₂/largely crystalline HfO₂ with an oxide layer of 50% Al and 50% Tm", "family": "dipole layers between amorphous silica and largely crystalline hafnia", "design": {"dopant": "Tm", "codopant": "Al", "share": 50}, "added_cations_1e14_per_cm2": {"Al": 3.63, "Tm": 3.63}, "method": "Learned potentials made this structure. NEP89 quenched the two films, and PET-MAD relaxed them, and then, with every mass set to 25 u, melted the middle of the stack at 5000 K, held it at 3200 K for 4.5 ps, cooled it to 1400 K in 9 ps and then to 100 K, and relaxed it. r²SCAN in our DFT code at 500 eV (PAW, Γ point, dipole correction) then relaxed it for up to 12 steps, towards 0.12 eV/Å. Atoms tagged 0 stayed where the potentials put them, and those tagged 2 moved as one body. The undoped stacks' and crystalline oxides' values were calculated beforehand in our DFT code, with the same PAW files. A threshold shift is the vacuum step of a blank, which is the same stack with a layer of HfO₂, less this stack's. The learned potential is poor for open 4f shells, so it melted Lu in place of Tm, and only the DFT relaxation tells the two apart. There Tm is trivalent, with its 4f electrons held in the core, so their levels are left out of the gap.", "check_against_measurements": "This method missed its check: for six elements, differences between mean shifts were 0.32 V off, where 0.25 was allowed and predicting no change gives 0.44. That supports a large change's direction, and not its size. The other quantities are unchecked. Measured with Al alone, in other stacks: +40 mV for each 10¹⁴/cm² (Suarez-Segovia et al., IEEE Electron Device Letters), and +0.12 V for 0.56 nm of its oxide (Zheng et al., IEEE Transactions on Electron Devices, 2022). No measured shift was compared for Tm.", "limits": "There is no silicon channel, gate metal or fixed charge, and the layer was put at the interface by hand. The potentials have no explicit long-range electrostatics. PET-MAD's energies favour large dipoles more than r²SCAN's do, so it probably exaggerates differences between layers. The slab's free faces can set its gap. The melt's height is fixed by an assumed volume for each oxide, which the added thickness mostly repeats.", "note": "This is one small glass. Its step scatters from glass to glass by 0.6 to 1.2 V, depending on the layer, so only the mean of many is a prediction. A state's shares are as our DFT code divides it among the atoms, and another division would give other shares.", "caution": "Some of these results are doubtful; see the notes after them.", "zero_of_the_shifts": "The blank only adds HfO₂ to HfO₂, which should shift nothing, yet its vacuum step lies 0.26 ± 0.05 V from that of the stack with no layer, for an unknown cause. So the zero of these shifts is unsure by about that much, and those from the blank were mostly more negative than the measured ones. This layer's mean shift is negative from the blank and positive from the stack with no layer, so the calculation doesn't show which way it moves a threshold.", "threshold_shift_of_all_cells_V": {"mean": -0.088, "standard_error": 0.086, "cells": 127, "mean_from_the_stack_with_no_layer": 0.173}, "r2SCAN": {"vacuum_step_hafnia_less_silica_eV": 0.237, "slab_gap_eV": 3.961, "highest_filled_state_shares": {"O": 0.94, "Si": 0.0, "Hf": 0.02, "Al": 0.02, "Tm": 0.02}, "lowest_empty_state_shares": {"O": 0.7, "Si": 0.29, "Hf": 0.0, "Al": 0.0, "Tm": 0.0}, "threshold_shift_V": -1.588, "largest_force_left_eV_per_angstrom": 0.071, "dopants": {"Al": {"effective_coordination_number": 3.87, "oxygen_bond_angstrom": 1.768, "share_of_its_oxygens_on_Si": 0.31, "share_of_its_oxygens_on_Hf": 0.38}, "Tm": {"effective_coordination_number": 5.4, "oxygen_bond_angstrom": 2.206, "share_of_its_oxygens_on_Si": 0.37, "share_of_its_oxygens_on_Hf": 0.47}}, "Si_O_Si_bridges": 41, "oxygens_on_one_Si": 13, "O_O_bonds": 0}, "structure_from_the_learned_potentials": {"cell_angstrom": [10.5, 10.5, 29.0], "elements": "O O O O Si O O Si O Si O Si O O O O O Si Si O O Si Si Si O Si O O O Si O O O Si Si O O O Si O Si O O Si O Si O O Si O O O O O Si O O O O O O Si O Si Si O O O Si O O Si O O Hf O O O O O Hf O Hf Hf O O O Hf Hf O Hf Hf O O Hf Hf O O O O O O O O O Hf O O Hf Hf O O O O O O O Hf O O O Hf Hf Hf O Hf Hf O O O Hf O O O Hf O O O Hf O Hf O Hf O Al O Tm O O O O O Tm O O Tm O Al Al O O Tm O Al", "tags": "11101010110011101010101001111111010100000111000000000001100111001111000111221212221211212222211111112212122121221211212111211122221221122111212211111111111111111111", "positions_angstrom": [[3.763, 8.138, 12.945], [8.041, 8.124, 10.2], [10.057, 2.163, 12.229], [5.884, 2.443, 5.749], [0.478, 2.948, 11.161], [0.564, 1.267, 5.664], [7.248, 2.472, 12.884], [8.22, 1.629, 8.549], [8.66, 5.815, 9.413], [3.356, 7.194, 11.768], [4.979, 0.571, 7.514], [3.121, 4.092, 7.932], [9.58, 6.603, 11.703], [0.776, 9.597, 9.862], [1.87, 7.688, 11.222], [8.508, 2.124, 5.509], [10.014, 8.982, 11.984], [9.2, 8.319, 6.126], [1.816, 9.388, 8.712], [8.0, 7.351, 5.52], [5.573, 0.891, 10.097], [5.835, 0.018, 8.767], [8.705, 7.976, 11.737], [1.862, 1.843, 9.026], [3.276, 1.653, 5.88], [4.436, 8.07, 9.137], [8.358, 2.053, 10.053], [3.161, 4.788, 9.412], [0.802, 9.262, 14.7], [2.792, 4.524, 16.185], [1.346, 4.433, 15.516], [3.316, 9.267, 9.178], [7.012, 6.582, 7.797], [9.079, 5.305, 10.895], [3.934, 6.487, 6.419], [3.158, 1.531, 9.869], [9.583, 1.3, 7.746], [5.411, 6.386, 5.724], [4.66, 1.943, 6.699], [0.157, 7.94, 5.477], [6.974, 6.236, 6.196], [1.709, 10.212, 12.338], [1.99, 3.409, 11.517], [7.754, 3.929, 13.354], [1.915, 0.639, 7.935], [9.534, 1.0, 6.142], [1.792, 3.168, 8.064], [2.84, 7.321, 5.56], [8.152, 7.243, 8.757], [7.395, 0.229, 8.361], [2.162, 9.77, 5.674], [4.149, 7.168, 7.86], [7.429, 4.682, 5.878], [3.195, 5.057, 6.644], [1.643, 8.293, 6.057], [4.56, 3.311, 11.065], [4.426, 7.303, 10.511], [9.048, 9.944, 5.875], [7.467, 2.858, 7.791], [10.282, 4.285, 10.64], [7.973, 4.648, 11.886], [4.408, 1.68, 10.946], [4.41, 3.12, 7.788], [1.981, 0.748, 6.289], [3.271, 4.298, 10.999], [0.583, 1.863, 9.942], [5.767, 8.918, 8.89], [4.023, 3.918, 15.341], [7.337, 3.072, 6.183], [9.196, 7.953, 7.729], [1.437, 8.235, 7.654], [1.067, 9.082, 11.432], [8.252, 0.792, 18.602], [7.458, 7.82, 15.908], [2.177, 0.598, 23.095], [0.424, 6.996, 23.519], [3.455, 5.992, 16.583], [2.18, 9.844, 21.511], [0.483, 1.498, 15.246], [5.678, 9.852, 21.507], [9.176, 0.599, 23.093], [5.677, 7.325, 21.708], [7.106, 1.828, 17.216], [5.677, 0.601, 23.092], [0.044, 0.686, 19.7], [0.424, 8.61, 19.855], [5.677, 2.075, 21.702], [5.722, 4.345, 19.243], [7.428, 8.438, 21.991], [7.428, 4.556, 23.464], [5.677, 5.851, 23.096], [0.428, 3.184, 21.993], [3.928, 4.555, 23.468], [1.716, 6.216, 18.724], [0.25, 7.429, 17.958], [1.354, 10.363, 16.25], [5.514, 8.117, 18.003], [2.658, 3.628, 17.567], [8.719, 7.546, 18.419], [10.399, 6.682, 16.266], [0.427, 4.554, 23.464], [9.178, 7.32, 21.698], [5.754, 0.453, 17.74], [7.43, 6.998, 23.518], [0.56, 3.436, 19.796], [7.428, 3.188, 21.99], [2.177, 7.317, 21.705], [2.142, 8.743, 17.74], [3.926, 8.436, 21.995], [1.935, 10.172, 19.404], [7.427, 9.806, 23.466], [0.426, 9.804, 23.462], [4.024, 3.289, 19.865], [2.177, 2.067, 21.704], [7.296, 9.027, 19.897], [3.782, 8.542, 19.865], [3.925, 6.997, 23.523], [2.345, 4.448, 19.414], [9.178, 2.07, 21.704], [3.327, 5.579, 11.97], [3.795, 0.511, 19.363], [5.495, 5.278, 15.683], [3.926, 3.187, 21.993], [3.614, 7.273, 18.203], [8.745, 10.222, 14.846], [5.442, 9.733, 19.328], [2.177, 5.847, 23.097], [5.676, 4.603, 21.509], [3.926, 1.747, 23.519], [3.928, 9.805, 23.468], [9.409, 2.359, 19.316], [7.426, 1.748, 23.517], [9.175, 9.848, 21.508], [4.168, 5.708, 19.317], [9.141, 9.602, 19.286], [9.178, 4.597, 21.507], [0.427, 1.745, 23.522], [9.154, 3.832, 14.206], [10.271, 3.286, 15.665], [6.424, 5.652, 17.611], [9.177, 5.85, 23.091], [1.782, 1.005, 17.888], [0.428, 8.433, 21.99], [2.179, 4.596, 21.512], [6.514, 8.105, 14.382], [6.755, 4.638, 14.367], [10.268, 0.278, 13.455], [5.619, 3.146, 17.613], [9.152, 2.933, 17.354], [7.835, 7.918, 13.112], [5.941, 9.757, 14.143], [8.17, 0.209, 12.473], [3.797, 10.072, 13.71], [4.248, 1.024, 12.352], [10.174, 9.374, 17.319], [3.83, 1.627, 17.481], [5.308, 6.922, 14.763], [8.305, 1.731, 11.711], [7.13, 7.328, 17.572], [7.496, 3.258, 19.768], [6.964, 1.616, 15.365], [9.45, 8.275, 15.251], [3.236, 0.316, 15.724], [7.296, 0.431, 14.07]]}, "structure_after_r2SCAN": {"cell_angstrom": [10.5, 10.5, 29.0], "elements": "O O O O Si O O Si O Si O Si O O O O O Si Si O O Si Si Si O Si O O O Si O O O Si Si O O O Si O Si O O Si O Si O O Si O O O O O Si O O O O O O Si O Si Si O O O Si O O Si O O Hf O O O O O Hf O Hf Hf O O O Hf Hf O Hf Hf O O Hf Hf O O O O O O O O O Hf O O Hf Hf O O O O O O O Hf O O O Hf Hf Hf O Hf Hf O O O Hf O O O Hf O O O Hf O Hf O Hf O Al O Tm O O O O O Tm O O Tm O Al Al O O Tm O Al", "tags": "11101010110011101010101001111111010100000111000000000001100111001111000111221212221211212222211111112212122121221211212111211122221221122111212211111111111111111111", "positions_angstrom": [[3.706, 8.107, 12.942], [8.001, 8.119, 10.174], [10.014, 2.112, 12.207], [5.884, 2.443, 5.749], [0.424, 2.915, 11.152], [0.564, 1.267, 5.664], [7.112, 2.697, 12.6], [8.22, 1.629, 8.549], [8.71, 5.833, 9.371], [3.303, 7.184, 11.753], [4.979, 0.571, 7.514], [3.121, 4.092, 7.932], [9.675, 6.658, 11.615], [0.746, 9.614, 9.835], [1.83, 7.706, 11.185], [8.508, 2.124, 5.509], [9.953, 9.015, 11.939], [9.2, 8.319, 6.126], [1.807, 9.392, 8.709], [8.0, 7.351, 5.52], [5.577, 0.915, 10.08], [5.835, 0.018, 8.767], [8.691, 7.958, 11.68], [1.862, 1.843, 9.026], [3.276, 1.653, 5.88], [4.42, 8.071, 9.142], [8.372, 2.026, 10.05], [3.145, 4.794, 9.406], [0.767, 9.182, 14.618], [2.658, 4.495, 16.011], [1.248, 4.401, 15.262], [3.304, 9.271, 9.169], [7.012, 6.582, 7.797], [9.068, 5.354, 10.876], [3.934, 6.487, 6.419], [3.155, 1.522, 9.861], [9.583, 1.3, 7.746], [5.411, 6.386, 5.724], [4.66, 1.943, 6.699], [0.157, 7.94, 5.477], [6.974, 6.236, 6.196], [1.657, 10.223, 12.313], [1.934, 3.403, 11.485], [7.657, 4.044, 13.236], [1.915, 0.639, 7.935], [9.534, 1.0, 6.142], [1.792, 3.168, 8.064], [2.84, 7.321, 5.56], [8.152, 7.243, 8.757], [7.395, 0.229, 8.361], [2.162, 9.77, 5.674], [4.149, 7.168, 7.86], [7.429, 4.682, 5.878], [3.195, 5.057, 6.644], [1.643, 8.293, 6.057], [4.517, 3.313, 11.067], [4.391, 7.3, 10.512], [9.048, 9.944, 5.875], [7.467, 2.858, 7.791], [10.182, 4.24, 10.668], [7.861, 4.959, 11.87], [4.407, 1.684, 10.941], [4.41, 3.12, 7.788], [1.981, 0.748, 6.289], [3.225, 4.29, 10.992], [0.568, 1.856, 9.918], [5.754, 8.92, 8.9], [3.902, 3.836, 15.224], [7.337, 3.072, 6.183], [9.196, 7.953, 7.729], [1.437, 8.235, 7.654], [1.025, 9.095, 11.402], [8.173, 0.826, 18.414], [7.466, 7.666, 15.773], [2.055, 0.608, 22.934], [0.302, 7.006, 23.358], [3.328, 5.942, 16.448], [2.058, 9.854, 21.349], [0.295, 1.477, 15.188], [5.556, 9.862, 21.346], [9.054, 0.609, 22.932], [5.555, 7.335, 21.547], [7.02, 1.882, 17.081], [5.555, 0.612, 22.93], [-0.072, 0.711, 19.582], [0.322, 8.619, 19.722], [5.555, 2.085, 21.54], [5.603, 4.353, 19.108], [7.306, 8.448, 21.83], [7.306, 4.566, 23.303], [5.554, 5.861, 22.934], [0.306, 3.194, 21.832], [3.806, 4.565, 23.306], [1.613, 6.251, 18.604], [0.117, 7.432, 17.852], [1.212, 10.32, 16.189], [5.421, 8.135, 17.809], [2.448, 3.635, 17.404], [8.614, 7.543, 18.327], [10.294, 6.574, 16.194], [0.305, 4.564, 23.303], [9.056, 7.33, 21.537], [5.655, 0.535, 17.614], [7.308, 7.008, 23.356], [0.445, 3.461, 19.638], [7.306, 3.198, 21.829], [2.055, 7.327, 21.543], [2.049, 8.746, 17.592], [3.804, 8.446, 21.833], [1.817, 10.171, 19.272], [7.305, 9.816, 23.304], [0.304, 9.814, 23.3], [3.9, 3.276, 19.665], [2.055, 2.077, 21.542], [7.179, 9.063, 19.723], [3.689, 8.524, 19.702], [3.803, 7.007, 23.362], [2.223, 4.474, 19.257], [9.056, 2.08, 21.542], [3.25, 5.575, 11.956], [3.676, 0.485, 19.214], [5.386, 5.162, 15.666], [3.804, 3.198, 21.831], [3.508, 7.274, 18.048], [8.729, 9.947, 14.792], [5.334, 9.736, 19.152], [2.054, 5.858, 22.935], [5.554, 4.613, 21.348], [3.804, 1.757, 23.358], [3.806, 9.815, 23.307], [9.307, 2.387, 19.176], [7.304, 1.759, 23.355], [9.052, 9.858, 21.346], [4.048, 5.708, 19.166], [9.038, 9.636, 19.132], [9.056, 4.607, 21.345], [0.305, 1.755, 23.361], [9.096, 3.895, 14.025], [10.15, 3.306, 15.522], [6.334, 5.661, 17.554], [9.055, 5.86, 22.929], [1.65, 1.015, 17.771], [0.306, 8.443, 21.829], [2.057, 4.606, 21.35], [6.425, 7.957, 14.34], [6.715, 4.616, 14.38], [10.198, 0.259, 13.445], [5.516, 3.232, 17.38], [9.043, 3.004, 17.212], [7.797, 7.839, 13.029], [5.868, 9.617, 14.152], [8.078, 0.282, 12.545], [3.698, 10.053, 13.7], [4.241, 0.982, 12.324], [10.102, 9.38, 17.27], [3.689, 1.668, 17.382], [5.212, 6.807, 14.722], [8.228, 1.758, 11.716], [7.054, 7.313, 17.452], [7.352, 3.246, 19.605], [7.079, 1.56, 15.224], [9.436, 7.976, 14.892], [3.105, 0.318, 15.658], [7.278, 0.184, 14.143]]}, "notes_on_the_results": {"known_limit": "Where our DFT code holds a lanthanide's 4f shell in the core, it uses pslibrary's PAW files with an added f projector. That projector was set by agreement with VASP, so a repeat in VASP isn't wholly independent. "}, "run_times": ["melt and quench of 2 cells with the learned potential PET-MAD, 64 runs (164 atoms): 3,037 to 5,929 s each on 4 vCPUs (AMD EPYC, Intel Xeon).", "r²SCAN relaxation in our DFT code, 127 runs (164 atoms): 94 to 840 s each on 16 vCPUs (AMD EPYC, Intel Xeon).", "HSE06 single point in our DFT code, 4 runs (164 atoms): 530 to 1,198 s each on 16 vCPUs (AMD EPYC, Intel Xeon)."]}